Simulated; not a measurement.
{"formula": "TlCeVCl6", "space_group": "P-31c", "property": "electric field gradients and quadrupole couplings", "method": {"name": "r²SCAN+U+rVV10 (U = 1 eV on V)", "program": "dft", "known_error": "In our tests on 74 crystals, none a known magnet or with a U, 83 quadrupole couplings lay typically 10% from the measured ones, but small ones can be far off, and in four salts with nearly degenerate d orbitals Fe's Mössbauer splittings were mostly 1.6 to 3 times too large."}, "notes": ["The gradients are for atoms at rest. Vzz is the tensor's principal value of largest size. A coupling is the size of eQVzz/h, for the isotope's tabulated quadrupole moment Q (Stone, IAEA, INDC(NDS)-0833, 2021).", "Spin–orbit coupling is left out, which can move the gradients at and beside Tl and Ce. In our tests it moved some heavy elements' by next to nothing, and Bi's in Bi₂Se₃ by over half.", "We haven't compared a gradient at Tl with measurement, so the known error doesn't cover it.", "The gradients are those of the magnetic state, whose order, uneven filling of the orbitals or slight distortion can give a site a gradient or an asymmetry that the structure's symmetry forbids. Where it makes a site's atoms differ, the largest is given. An NQR line leaves out the hyperfine field of that order, which would split it.", "The remaining notes are on the crystal's structure and ground state.", "r²SCAN leaves the 4f electron of trivalent Ce at the Fermi level, which can make an insulator a metal. A partly filled 4f shell has several states in r²SCAN, and a calculation can end in one that is up to 0.1 eV per atom above the lowest.", "The ground state leaves out spin–orbit coupling, which may narrow its gap.", "Beside the open 4f shell of trivalent Ce, Eu or Yb, the gap in r²SCAN+U+rVV10 usually opens at the 4f levels, and was 4 to 8 times too narrow in our tests on five oxides.", "r²SCAN+U+rVV10 can choose the wrong magnetic order, or give one to a crystal that really has none."], "caution": "Some of these results are doubtful; see the notes after them.", "structure": {"cell": {"a": 6.85, "c": 13.407}, "sites": [["Tl", "2b", 0, 0, 0], ["Ce", "2c", "1/3", "2/3", 0.25], ["V", "2d", "2/3", "1/3", 0.25], ["Cl", "12i", 0.0292, 0.3826, 0.6393]], "relaxed_in": "r²SCAN+U+rVV10 (U = 1 eV on V)", "starting_structure": "a calculated one from the Alexandria database"}, "values": {"sites": {"Tl": {"Vzz_1e21_V_per_m2": -2.17, "asymmetry": 0.0}, "Ce": {"Vzz_1e21_V_per_m2": null}, "V": {"Vzz_1e21_V_per_m2": -0.27, "asymmetry": 0.0, "isotope": "51V", "quadrupole_coupling_size_MHz": 0.344, "highest_NQR_line_MHz": 0.074}, "Cl": {"Vzz_1e21_V_per_m2": -4.92, "asymmetry": 0.93, "Vzz_axis": "at 89° to its shortest bond (to V)", "isotope": "35Cl", "quadrupole_coupling_size_MHz": 9.72, "highest_NQR_line_MHz": 5.52}}}, "ground_state": {"method": "r²SCAN+U+rVV10", "program": "dft", "energy_above_hull_meV_per_atom": 75, "magnetic_order": "antiferromagnetic"}, "notes_on_the_results": {"notes": ["In 10²¹ V/m², Vzz comes out as +4.46 (asymmetry 0.00) at Ce. That isn't given as a value, since the f shell may be partly filled, and this calculation can't be relied on for which of its orbitals are filled.", "By Löwdin's projections, Cl's p orbital along the axis of Vzz holds 1.90 electrons, and the two across it 1.79 each on average. These counts move charge from anions to cations, so they compare only between sites with like neighbours, and to about 0.03 electron. In our tests an imbalance of under 0.2 electron followed the gradient poorly.", "Where the asymmetry is near 1, Vzz's sign and axis say little."]}, "run_times": {"this_property": ["r²SCAN+U+rVV10 single point with electric field gradients, 3 runs (36 atoms, 48 k-points, spin-polarised): 6.9 to 8.7 min each on 16 vCPUs (Intel Xeon), summing to 23 min.", "r²SCAN+U+rVV10 single point (36 atoms, 48 k-points, spin-polarised): 7.0 min on 16 vCPUs (Intel Xeon).", "Together these used 8.1 vCPU-hours."]}}